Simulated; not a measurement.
{"formula": "AgTaO3", "space_group": "R3c", "property": "lattice thermal conductivity", "of": {"temperature_K": 600}, "method": {"name": "the phonons' Boltzmann equation with three-phonon, four-phonon and isotope scattering, and wave-like tunnelling between branches, on forces from r²SCAN", "program": "The DFT code, phono3py 4.13 and FourPhonon 1.3, with our own scripts for the force constants", "known_error": "In our tests near 300 K, some in PBEsol, crystals that were too anharmonic for this method or had imaginary modes came out at 0.3 to 4 times the measured value."}, "notes": ["Wavevectors q are in the reciprocal axes of the conventional cell.", "The values leave out spin–orbit coupling.", "The remaining notes are on the crystal's structure and ground state.", "The crystal's structure is within 0.1 Å of space group R-3c.", "r²SCAN puts Cu's and Ag's filled d levels too high, so such a compound's gap is typically 0.8 to 1.5 eV too narrow, and can close."], "caution": "Some of these results are doubtful; see the notes after them.", "structure": {"cell": {"a": 5.522, "c": 13.766}, "sites": [["Ag", "6a", 0, 0, 0], ["Ta", "6a", 0, 0, 0.2511], ["O", "18b", -0.0006, 0.4417, 0.4982]], "relaxed_in": "r²SCAN", "starting_structure": "a measured one from the Crystallography Open Database"}, "values": {"conductivity_W_per_m_K": null}, "ground_state": {"method": "r²SCAN", "program": "dft", "energy_above_hull_meV_per_atom": 0, "magnetic_order": "none"}, "notes_on_the_results": {"notes": ["The conductivity isn't settled, since at 600 K the calculated widths of its phonons are on average 9.7% of their frequencies, and we trust this perturbation theory only up to 8%. The fitted force constants give no imaginary phonon.", "The solution itself came to 2.78 W/(m K), as a mean over directions. That and the figures below may be far off, and count as no values. In our tests, crystals that were too anharmonic mostly came out at 0.4 to 0.9 times their measured conductivities, but CuI at 4 times. The force constants were fitted to the forces in 142 randomly displaced supercells, with Born charges found by perturbation theory with r²SCAN.", "By direction, the solution came to 2.75 W/(m K) in the plane of a and b, and 2.82 along c.", "The heat capacity is 3.23 MJ/(m³ K). In displacements as large as classical thermal motion's, the cubic forces are 23% of the harmonic ones. The strongest bonds set that figure, which says little of a loosely held atom. Over all the modes, most of which carry little heat, the phonons' widths are on average 9.7% of their frequencies. Four-phonon collisions make 27% of the scattering of those that carry the heat.", "Half of the heat is carried by phonons below 114 cm⁻¹, and nine tenths below 347, in a spectrum that reaches 920 and whose widest gap runs from 434 to 486. Half is carried by free paths of over 1.8 nm, in modes that hold 7.4% of the heat capacity. Half is carried by phonons that are faster than 3.0 km/s, and half by those that live longer than 0.56 ps. These medians follow whichever modes still carry the heat, so more scattering can raise them.", "By frequency, in steps of 100 cm⁻¹ from zero, the shares of the heat are 42, 31, 11, 9, 1 and 3%, with 2% above 600. By branch, counted from the lowest at each wavevector, the first 6 carry 11, 10, 10, 2, 1 and 1%, and the other 24 together 64%.", "These are the 8 modes with the largest shares of the heat on this mesh of 729 wavevectors, each with its number of equivalent wavevectors, its frequency, speed and lifetime, and their joint share: branch 3 at q = (1/9, 0, 0), ×6, 44 cm⁻¹, 5.5 km/s, 4.3 ps, 3.5%; branch 3 at q = (0, 0, 1/3), ×2, 44 cm⁻¹, 5.0 km/s, 9.4 ps, 2.4%; branch 2 at q = (1/9, 0, 0), ×6, 23 cm⁻¹, 2.9 km/s, 7.0 ps, 1.6%; branch 3 at q = (1/9, 0, 1/3), ×6, 58 cm⁻¹, 4.3 km/s, 3.1 ps, 1.4%; branch 3 at q = (1/9, 1/3, 1), ×12, 63 cm⁻¹, 5.1 km/s, 1.0 ps, 1.0%; branch 2 at q = (0, 1/9, 1/3), ×6, 27 cm⁻¹, 2.3 km/s, 6.2 ps, 0.8%; branch 1 at q = (1/9, 0, 0), ×6, 21 cm⁻¹, 2.9 km/s, 3.5 ps, 0.8%; branch 2 at q = (1/9, 1/9, 1/3), ×12, 41 cm⁻¹, 2.6 km/s, 2.8 ps, 0.7%. The modes nearest Γ also stand for the longer waves that the mesh misses, so their shares, and those of the lowest frequencies, depend on the mesh. The four-phonon rates are sampled at random, so the lifetime and share of a mode that is scattered mostly that way can be far off.", "It would be 28% higher without four-phonon scattering, the same with one isotope of each element, and 2% lower by relaxation times, which treat every collision as resisting the flow. Tunnelling between modes gives 34% of it, or 0.95 W/(m K), which is left out of the shares of the heat above. Our own correction for the longest sound waves, which phono3py's mesh samples poorly, gives 4% of the conductivity. In grains of 100 nm, whose walls scatter every phonon, it is 2.69 W/(m K), or 97% as much. That includes 0.95 W/(m K) of tunnelling, which was calculated again with the walls' scattering added to the modes' widths. Of the heat in those grains, tunnelling aside, half is carried below 116 cm⁻¹ and nine tenths below 351, and the lowest three branches carry 29%. Tunnelling isn't calculated again for the mean values without four-phonon scattering and with one isotope of each element, but is held at 0.95 W/(m K).", "By the fitted force constants, the lowest optical mode at Γ is 72 cm⁻¹, moving the atoms mostly perpendicular to c, with 46% of its kinetic energy on O, 28% on Ta and 25% on Ag; and the lowest mode of the waves that double the cell, at q = (0, 1/2, 1), is 37 cm⁻¹, with 98% of its kinetic energy on Ta. Under 40 cm⁻¹ the fit can be off by tens of cm⁻¹, and can hide a weak instability. A mode can be low because its atoms are heavy, so these shares needn't show which atom is held most loosely.", "At 600 K its phonons are strongly damped. Heat then also shifts their frequencies, which is left out, and can change the value by a third or more.", "A separate calculation of its harmonic spectrum, by frozen waves, found no imaginary mode at its own wavevectors."]}, "run_times": {"this_property": ["Drawing of randomly displaced supercells: 1 s on 4 vCPUs (AMD EPYC).", "r²SCAN single point, 144 runs: from 10 s (30 atoms, 9 k-points) to 33 s (50 atoms, 9 k-points) on 4 vCPUs (AMD EPYC), summing to 49 min.", "r²SCAN single point, 2 runs (50 atoms, 12 k-points): 8 s each on 16 vCPUs (AMD EPYC).", "r²SCAN DFPT permittivity and Born charges with their ground state (10 atoms, 5×5×5 k-mesh, further k-points of its own for the field's response): 18 s on 16 vCPUs (Intel Xeon).", "phono3py and FourPhonon, phonon Boltzmann transport with three-phonon scattering and randomly sampled four-phonon processes, after a fit of force constants to given forces (10 atoms, 729 three-phonon q-points): 2.6 min on 16 vCPUs (AMD EPYC).", "Together these used 4.1 vCPU-hours."]}}